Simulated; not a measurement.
{"subject": "A step of wet etching: the Ge–Si bond of Ge(SiH₃)₃–SiH₃, attacked in water by HO₂⁻, as an oxidant, with 3 further water molecules", "context": "The cluster is a free molecule that stands for one site of SiGe, with no lattice to hold it. The etchant is met in the SC-1 clean. Clusters and etchants are crossed systematically, so this needn't be a workable etch, and one step's rate isn't a film's etch rate.", "cluster_smiles": "[SiH3][Ge:1]([SiH3])([SiH3])[SiH3:2]", "etchant_smiles": "[O-:3][OH:4]", "numbered_atoms": "1 is the centre, 2 leaves it, and 3 or an atom like it attacks, and parts from 4. Protons on N, O, S and halogens are free to move, so the names are of the starting forms.", "total_charge": -1, "method": {"search": "A learned potential (OrbMol-v2), with a correction for the solvent that we fitted to DFT, searched at random for the complexes, intermediates and saddles, with protons passing directly or by way of the other molecules. It kept only paths on which the named etchant breaks the named bond, though a water may bind the centre too, and which leave the cluster's other bonds whole. So an attack by another of the molecules, on another bond or on a capping group may be faster. Most of that search ran on a quicker network that we taught to copy the potential, which then refined the lowest. A further search sought only a 1,2-shift, in which the oxidant's O binds one end of the bond, and the other end moves on to it as the oxidant splits. All structures are closed shells, so no path by way of radicals, or of the solid's own electrons and holes, was searched.", "structures_and_vibrations": "B3LYP-D4 in PySCF, in a C-PCM continuum of water with SMD's radii (but at least 2 Å for metals), then converged the lowest candidates, followed each saddle downhill to both its ends by relaxations in short steps, and gave the vibrations, by differences of its forces. Its basis is def2-SVP on H to F, and def2-TZVP on heavier atoms without the main groups' f functions, with diffuse functions on N, chalcogens and halogens. Every structure, vibration and energy here is from DFT or beyond. ", "energies": "Final energies are single points by PySCF, in the def2-TZVPD basis with density fitting, in SMD's continuum of water at 25 °C, with SMD18's radii for Br and I and at least 2 Å for each metal. Elements past Kr have def2's scalar-relativistic core potentials, and there is no other relativity, no spin–orbit coupling and no counterpoise correction. The second continuum is C-PCM, with 1.2 times the van der Waals radii (1.32 Å for H, and at least 2.4 Å for metals) and no surface tensions. The values in a vacuum are on the same structures. There most ions with two or more negative charges don't bind their last electrons, which only the basis holds in. CCSD(T) is a composite estimate of its basis limit in a vacuum, with ωB97M-V's solvation energy added: Hartree–Fock in quadruple zeta, MP2's correlation extrapolated from triple and quadruple zeta (both by PySCF), and Psi4's DLPNO-CCSD(T) less its local MP2 in triple zeta, with its normal cut-offs, but for a tight one on pairs and looser ones on triples. The bases are jun-cc-pV(n+d)Z for H, B to F and Al to Cl, cc-pwCVnZ for the d block, and aug-cc-pwCVnZ less its highest diffuse shell for the heavier p block, with core potentials from Cu on. The d block's outer cores and the heavier p block's d shells are correlated, and other cores are frozen. On 14 small reactions of ours, the local approximation was 0.014 eV (0.6% of their mean size) from canonical CCSD(T) on average, and at most 0.04 eV (3%), and bound every complex a little too weakly.", "charges_and_bond_orders": "Charges, Wiberg's bond orders (both in intrinsic atomic orbitals) and frontier levels are ωB97M-V's in SMD. Atoms are numbered by their lines in that point's own structure, and angles are in degrees.", "free_energies": "A free energy adds to each method's energy the zero-point and thermal terms of a rigid rotor and harmonic oscillator, with Grimme's free-rotor entropy for soft modes, at 1 mol/L. Each state is the lowest arrangement that was found for it, with no symmetry number or entropy of conformers, so values are for one bond. Changes of conformer and of hydrogen bonds, the moves of protons away from an intermediate's centre or within the reactants' and products' complexes, and a metal's uptake of water are all taken to be fast.", "barriers_and_rates": "The barrier is the largest rise in free energy along the path, from the separate reactants, their complex, or any intermediate that is reached before that rise's top. B3LYP-D4, with estimated thermal terms, judges which minima off the path are so reached. But where such a minimum seemed deep enough to raise the barrier, and its way in lay within about 30 kJ/mol of that top, ωB97M-V at 25 °C settles it for all methods. Every method's barrier is along the path that is lowest by ωB97M-V, which needn't be its own lowest. Rates are Eyring's, with no tunnelling or recrossing. The continuum is that of pure water at 25 °C at every temperature, which is a rough stand-in for a hot or concentrated bath, and its own entropy is counted in the energy. Bringing molecules together costs a gas's entropy here, so a barrier from the separate reactants probably grows too fast with temperature, by roughly 15 kJ/mol in 100 K, and these rates give no reliable activation energy."}, "known_errors": "These calculations missed their check against measurements, in every method. On 31 measured rates of molecules in water, ωB97M-V's barriers are 13 kJ/mol (17%) off on average, which is over a hundredfold in rate. It orders 49 of 53 clearly different pairs of molecules' rates rightly, but its differences are about as far off as the measured ones are large. Against 19 etch rates of Si, Ge and their compounds, each taken as one site's barrier, it's 27 kJ/mol (30%) off, and orders only 16 of 21 clear pairs rightly, so it doesn't predict selectivities. Its 22 activation energies are 30 kJ/mol (51%) too low on average. No molecule tested an oxidation, fluoride's attack on Si, or any bond of Si or Ge but Si–O, and nothing tested HfO₂, ZrO₂, a low-k film or any III–V compound but AlN. For bonds of Ge, ωB97M-V rightly makes SiGe slower than Si in TMAH, but with a barrier 40 kJ/mol (46%) too high. That of Ge in H₂O₂ is 57 (83%) too high, which wrongly makes it slower than Si there, though it really etches far faster. In our oxidations by peroxides, ωB97M-V is on average 14 kJ/mol (about 12% of the barrier) above CCSD(T) at 100 highest saddles whose O–O is over 1.7 Å, by up to 49, but on average level with it at 292 shorter ones. So a barrier with a long O–O is probably too high, and its choice between two mechanisms with unlike O–O lengths is unreliable. The products' complex is the lowest oxidised form that was found, which may lie further steps beyond the last saddle. In our own tests, three new searches in place of the one, with an earlier and less thorough way of following them up, moved 102 barriers by 4 kJ/mol (6%) on average, 13 of them by over 10, and by at most 26. Converging and vibrating the structures again in a triple-zeta basis on every atom moved 21 smaller cases' barriers by 1.2 kJ/mol (1.4%) on average, and by at most 4. The forces leave out the grid's response. Adding it, on a finer grid, moved 34 structures' free energies by 0.3 kJ/mol on average (0.4% of a typical barrier), and by at most 3.", "separate_reactants": {"about": "The zero of every level is the cluster alone at 1 mol/L, and the etchant together with its waters at 1 mol/L, each in the continuum. The etchant's waters are arranged as in a further search, for forms with fewer hydrogen bonds, whose softer vibrations lower the free energy. ", "cluster": {"centre": "Ge2", "centre's_charge": -0.31, "centre's_neighbours": [{"atoms": "Ge2–Si5", "group": "SiH₃, which leaves", "length_ang": 2.39, "bond_order": 0.98, "charge": 0.46}, {"atoms": "Ge2–Si1", "group": "SiH₃", "length_ang": 2.391, "bond_order": 0.98, "charge": 0.46, "angle_from_the_leaving_atom": 109}, {"atoms": "Ge2–Si3", "group": "SiH₃", "length_ang": 2.39, "bond_order": 0.98, "charge": 0.46, "angle_from_the_leaving_atom": 110}, {"atoms": "Ge2–Si4", "group": "SiH₃", "length_ang": 2.39, "bond_order": 0.98, "charge": 0.46, "angle_from_the_leaving_atom": 110}], "highest_filled_eV": -9.599, "lowest_empty_eV": 0.896}, "etchant_with_its_waters": {"molecules": "HO₂⁻ + 3 H₂O", "highest_filled_eV": -8.871, "imaginary_modes_counted_as_real_per_cm": ["54i"]}}, "mechanism": "oxidation in several steps", "lowest_path_found": [{"point": "the reactants' complex", "molecules": "GeSi₄H₁₂ + HO₂⁻ + 3 H₂O", "free_energy_at_25_C_kJ_per_mol": {"ωB97M-V": 36.6, "PBE0-D3(BJ)": 41.4, "r²SCAN-D4": 36.7, "LC-ωPBE-D3(BJ)": 42.3, "ωB97M-V in C-PCM": 37.8}, "energy_without_thermal_terms_by_ωB97M-V_kJ_per_mol": -31.5, "centre": "Ge2", "centre's_charge": -0.28, "centre's_neighbours": [{"atoms": "Ge2–Si5", "group": "SiH₃, which leaves", "length_ang": 2.391, "bond_order": 0.98, "charge": 0.46}, {"atoms": "Ge2–Si1", "group": "SiH₃", "length_ang": 2.392, "bond_order": 0.98, "charge": 0.43, "angle_from_the_leaving_atom": 108}, {"atoms": "Ge2–Si3", "group": "SiH₃", "length_ang": 2.385, "bond_order": 0.98, "charge": 0.47, "angle_from_the_leaving_atom": 110}, {"atoms": "Ge2–Si4", "group": "SiH₃", "length_ang": 2.384, "bond_order": 0.98, "charge": 0.48, "angle_from_the_leaving_atom": 110}], "imaginary_modes_counted_as_real_per_cm": ["40i"]}, {"point": "saddle 1", "what": "Between the two ends of its descents, Si5–O6 forms.", "unstable_mode_per_cm": "27i", "that_mode_mostly_changes": ["Si5–O6"], "free_energy_at_25_C_kJ_per_mol": {"ωB97M-V": 47.1, "PBE0-D3(BJ)": 50.5, "r²SCAN-D4": 46.7, "LC-ωPBE-D3(BJ)": 53.7, "ωB97M-V in C-PCM": 45.0}, "energy_without_thermal_terms_by_ωB97M-V_kJ_per_mol": -25.1, "centre": "Ge2", "centre's_charge": -0.29, "centre's_neighbours": [{"atoms": "Ge2–Si5", "group": "SiH₃, which leaves", "length_ang": 2.387, "bond_order": 0.97, "charge": 0.5}, {"atoms": "Ge2–Si1", "group": "SiH₃", "length_ang": 2.395, "bond_order": 0.98, "charge": 0.43, "angle_from_the_leaving_atom": 108}, {"atoms": "Ge2–Si3", "group": "SiH₃", "length_ang": 2.389, "bond_order": 0.99, "charge": 0.45, "angle_from_the_leaving_atom": 110}, {"atoms": "Ge2–Si4", "group": "SiH₃", "length_ang": 2.387, "bond_order": 0.98, "charge": 0.46, "angle_from_the_leaving_atom": 115}], "other_changing_bonds": [{"atoms": "Si5–O6", "length_ang": 2.587, "bond_order": 0.1}], "other_imaginary_modes_counted_as_real_per_cm": ["20i"]}, {"point": "intermediate 1", "what": "an intermediate with the bond whole", "molecules": "GeSi₄H₁₃O₂⁻ + 3 H₂O", "free_energy_at_25_C_kJ_per_mol": {"ωB97M-V": 15.4, "PBE0-D3(BJ)": 18.4, "r²SCAN-D4": 15.8, "LC-ωPBE-D3(BJ)": 39.0, "ωB97M-V in C-PCM": 2.3}, "energy_without_thermal_terms_by_ωB97M-V_kJ_per_mol": -54.1, "centre": "Ge2", "centre's_charge": -0.47, "centre's_neighbours": [{"atoms": "Ge2–Si5", "group": "SiH₃(O), which leaves", "length_ang": 2.911, "bond_order": 0.4, "charge": 0.85}, {"atoms": "Ge2–Si1", "group": "SiH₃", "length_ang": 2.413, "bond_order": 1.01, "charge": 0.37, "angle_from_the_leaving_atom": 123}, {"atoms": "Ge2–Si3", "group": "SiH₃", "length_ang": 2.413, "bond_order": 1.01, "charge": 0.36, "angle_from_the_leaving_atom": 120}, {"atoms": "Ge2–Si4", "group": "SiH₃", "length_ang": 2.413, "bond_order": 1.01, "charge": 0.36, "angle_from_the_leaving_atom": 118}]}, {"point": "held point 1", "what": "No lower saddle was found for this part, in which Ge2–Si5 breaks. In its place this is the structure relaxed with Ge2–Si5 held apart, from which DFT falls to the bonded side when it's let go.", "force_left_on_that_bond_eV_per_ang": 0.13, "free_energy_at_25_C_kJ_per_mol": {"ωB97M-V": 15.6, "PBE0-D3(BJ)": 28.3, "r²SCAN-D4": 23.3, "LC-ωPBE-D3(BJ)": 47.6, "ωB97M-V in C-PCM": 3.8}, "energy_without_thermal_terms_by_ωB97M-V_kJ_per_mol": -52.8, "centre": "Ge2", "centre's_charge": -0.6, "centre's_neighbours": [{"atoms": "Ge2–Si5", "group": "SiH₃(O), which leaves", "length_ang": 3.906, "bond_order": 0.05, "charge": 0.99}, {"atoms": "Ge2–Si1", "group": "SiH₃", "length_ang": 2.423, "bond_order": 1.01, "charge": 0.34, "angle_from_the_leaving_atom": 80}, {"atoms": "Ge2–Si3", "group": "SiH₃", "length_ang": 2.421, "bond_order": 1.02, "charge": 0.34, "angle_from_the_leaving_atom": 108}, {"atoms": "Ge2–Si4", "group": "SiH₃", "length_ang": 2.42, "bond_order": 1.02, "charge": 0.36, "angle_from_the_leaving_atom": 157}]}, {"point": "intermediate 2", "what": "an intermediate with the bond broken and nothing in its place", "molecules": "GeSi₃H₉⁻ + SiH₄O₂ + 3 H₂O", "free_energy_at_25_C_kJ_per_mol": {"ωB97M-V": 8.5, "PBE0-D3(BJ)": 17.0, "r²SCAN-D4": 13.3, "LC-ωPBE-D3(BJ)": 39.1, "ωB97M-V in C-PCM": 0.4}, "energy_without_thermal_terms_by_ωB97M-V_kJ_per_mol": -67.5, "centre": "Ge2", "centre's_charge": -0.59, "centre's_neighbours": [{"atoms": "Ge2–Si5", "group": "SiH₃(O), which leaves", "length_ang": 4.2, "bond_order": 0, "charge": 1.0}, {"atoms": "Ge2–Si1", "group": "SiH₃", "length_ang": 2.417, "bond_order": 1.02, "charge": 0.36, "angle_from_the_leaving_atom": 80}, {"atoms": "Ge2–Si3", "group": "SiH₃", "length_ang": 2.419, "bond_order": 1.01, "charge": 0.36, "angle_from_the_leaving_atom": 118}, {"atoms": "Ge2–Si4", "group": "SiH₃", "length_ang": 2.421, "bond_order": 1.02, "charge": 0.35, "angle_from_the_leaving_atom": 148}]}, {"point": "saddle 2", "what": "Between the two ends of its descents, Ge2–O7 forms and O6–O7 breaks.", "unstable_mode_per_cm": "387i", "that_mode_mostly_changes": ["O6–O7", "Ge2–O7"], "free_energy_at_25_C_kJ_per_mol": {"ωB97M-V": 42.3, "PBE0-D3(BJ)": 46.6, "r²SCAN-D4": 19.4, "LC-ωPBE-D3(BJ)": 84.5, "ωB97M-V in C-PCM": 37.5}, "energy_without_thermal_terms_by_ωB97M-V_kJ_per_mol": -21.8, "centre": "Ge2", "centre's_charge": -0.57, "centre's_neighbours": [{"atoms": "Ge2–Si5", "group": "SiH₃(O), which leaves", "length_ang": 5.138, "bond_order": 0, "charge": 1.03}, {"atoms": "Ge2–Si1", "group": "SiH₃", "length_ang": 2.408, "bond_order": 1.02, "charge": 0.37, "angle_from_the_leaving_atom": 85}, {"atoms": "Ge2–Si3", "group": "SiH₃", "length_ang": 2.413, "bond_order": 1.01, "charge": 0.37, "angle_from_the_leaving_atom": 123}, {"atoms": "Ge2–Si4", "group": "SiH₃", "length_ang": 2.412, "bond_order": 1.01, "charge": 0.36, "angle_from_the_leaving_atom": 139}, {"atoms": "Ge2–O7", "group": "OH(O)", "length_ang": 2.817, "bond_order": 0.11, "charge": -0.39, "hydrogen_bonds_accepted": 1, "angle_from_the_leaving_atom": 17}], "other_changing_bonds": [{"atoms": "O6–O7", "length_ang": 1.585, "bond_order": 0.88}], "other_imaginary_modes_counted_as_real_per_cm": ["6i"]}, {"point": "the products' complex", "molecules": "GeSi₃H₁₀O + SiH₃O⁻ + 3 H₂O", "free_energy_at_25_C_kJ_per_mol": {"ωB97M-V": -384.2, "PBE0-D3(BJ)": -366.4, "r²SCAN-D4": -379.3, "LC-ωPBE-D3(BJ)": -374.9, "ωB97M-V in C-PCM": -384.2}, "energy_without_thermal_terms_by_ωB97M-V_kJ_per_mol": -455.9, "centre": "Ge2", "centre's_charge": 0.31, "centre's_neighbours": [{"atoms": "Ge2–Si5", "group": "SiH₃(O), which leaves", "length_ang": 4.226, "bond_order": 0, "charge": 1.0}, {"atoms": "Ge2–Si1", "group": "SiH₃", "length_ang": 2.397, "bond_order": 0.98, "charge": 0.44}, {"atoms": "Ge2–Si3", "group": "SiH₃", "length_ang": 2.411, "bond_order": 0.96, "charge": 0.42}, {"atoms": "Ge2–Si4", "group": "SiH₃", "length_ang": 2.403, "bond_order": 0.96, "charge": 0.41}, {"atoms": "Ge2–O6", "group": "OH", "length_ang": 1.84, "bond_order": 0.75, "charge": -0.86, "hydrogen_bonds_accepted": 1}]}], "barrier": {"at_25_C_kJ_per_mol": {"ωB97M-V": 47.1, "PBE0-D3(BJ)": 50.5, "r²SCAN-D4": 46.7, "LC-ωPBE-D3(BJ)": 84.5, "ωB97M-V in C-PCM": 45.0}, "range_over_the_methods_kJ_per_mol": 39.5, "that_range_as_percent_of_ωB97M-V's_barrier": 84, "by_ωB97M-V_it_runs": "from the separate reactants to saddle 1", "its_parts_by_ωB97M-V_kJ_per_mol": {"energy_in_a_vacuum": -83.9, "the_continuum": 58.7, "zero_point_energy": 11.6, "thermal_enthalpy": -4.0, "minus_T_times_entropy": 64.7}, "the_same_rise_by_the_structures'_B3LYP-D4_kJ_per_mol": 56.4}, "rates": [{"celsius": 25, "barrier_by_ωB97M-V_kJ_per_mol": 47.1, "log10_of_the_rate_per_second_with_1_mol_per_L_of_etchant": {"ωB97M-V": 4.5, "PBE0-D3(BJ)": 3.9, "r²SCAN-D4": 4.6, "LC-ωPBE-D3(BJ)": -2.0, "ωB97M-V in C-PCM": 4.9}, "log10_of_the_dilute_rate_constant_from_the_separate_reactants_by_ωB97M-V_L_per_mol_s": 4.5}, {"celsius": 80, "barrier_by_ωB97M-V_kJ_per_mol": 58.6, "log10_of_the_rate_per_second_with_1_mol_per_L_of_etchant": {"ωB97M-V": 4.2, "PBE0-D3(BJ)": 3.7, "r²SCAN-D4": 4.3, "LC-ωPBE-D3(BJ)": -1.1, "ωB97M-V in C-PCM": 4.5}}], "net_reaction": {"about": "That bond's reaction with the neutral reagent, between separate molecules in the continuum with no explicit water, each at 1 mol/L but for water, which is pure. The path's own products may differ from these, as by taking up water. Against eight measured equilibria, ωB97M-V's net reactions are 28 kJ/mol (109%) too favourable for the four in which HF replaces a borate's OH, and 6 (47%) off on average for the rest.", "smiles": "OO + [SiH3][Ge]([SiH3])([SiH3])[SiH3] >> O + [SiH3][O][Ge]([SiH3])([SiH3])[SiH3]", "free_energy_at_25_C_kJ_per_mol": {"ωB97M-V": -399.5, "PBE0-D3(BJ)": -378.0, "r²SCAN-D4": -389.4, "LC-ωPBE-D3(BJ)": -391.3, "CCSD(T)": -404.0, "ωB97M-V in C-PCM": -398.9}, "energy_without_thermal_terms_by_ωB97M-V_kJ_per_mol": -412.7}, "other_saddles_or_held_points": {"about": "These are the structures' own B3LYP-D4 energies, with no thermal terms, above the reactants' complex. None is on the paths above.", "list": [{"between": ["the products' complex", "intermediate 2"], "is_a_saddle": true, "energy_kJ_per_mol": 1.7, "changing_bonds_ang": ["Ge–O 2.74", "O–O 1.60"]}]}, "starts_in_the_search": 14813, "doubts": ["Some of these results are doubtful; see the notes after them."], "series": ["Ge–SiH₃, with H or SiH₃ on the centre, in which what changes is the number of SiH₃ groups on the centre", "Ge–SiH₃, with OH or SiH₃ on the centre, in which what changes is the number of SiH₃ groups on the centre", "Ge–SiH₃, with F or SiH₃ on the centre, in which what changes is the number of SiH₃ groups on the centre", "Ge–SiH₃, with SiH₃ or OSiH₃ on the centre, in which what changes is the number of OSiH₃ groups on the centre", "Ge(SiH₃)₃–SiH₃ with each etchant"], "structures_ang": {"the separate cluster": ["Si 1.268 1.819 0.888", "Ge 0.002 -0.004 -0.002", "Si 0.537 -2.006 1.189", "Si -2.330 0.462 0.237", "Si 0.527 -0.278 -2.317", "H 2.724 1.554 0.752", "H 0.945 3.075 0.163", "H 0.954 2.010 2.329", "H 1.985 -2.316 1.057", "H 0.217 -1.847 2.632", "H -0.244 -3.152 0.654", "H -2.687 1.705 -0.496", "H -3.142 -0.658 -0.306", "H -2.676 0.644 1.672", "H -0.240 -1.415 -2.892", "H 1.978 -0.551 -2.487", "H 0.184 0.956 -3.072"], "the reactants' complex": ["Si -2.527 2.496 1.892", "Ge -0.877 1.130 0.827", "Si 0.567 2.497 -0.489", "Si 0.419 -0.009 2.473", "Si -2.011 -0.450 -0.565", "O 1.495 -0.573 -0.342", "O 2.932 -0.328 -0.208", "O 1.303 -3.113 0.065", "O 1.118 -0.664 -2.891", "O 0.423 -3.356 -2.587", "H -1.891 3.527 2.756", "H -3.429 1.677 2.747", "H -3.370 3.202 0.888", "H 1.961 2.452 0.021", "H 0.553 2.096 -1.918", "H 0.124 3.920 -0.428", "H 0.293 -1.483 2.361", "H -0.062 0.361 3.837", "H 1.850 0.382 2.409", "H -3.455 -0.503 -0.208", "H -1.911 -0.062 -1.996", "H -1.450 -1.814 -0.403", "H 2.963 0.360 0.478", "H 1.372 -2.097 -0.049", "H 0.647 -3.240 0.766", "H 0.424 -0.024 -3.104", "H 1.264 -0.574 -1.881", "H 0.674 -3.397 -1.636", "H 0.602 -2.414 -2.815"], "saddle 1": ["Si -1.997 -0.721 3.594", "Ge -0.798 -0.073 1.625", "Si -1.943 1.821 0.727", "Si 1.393 0.591 2.304", "Si -0.882 -1.874 0.062", "O 0.938 -0.467 -1.120", "O 2.247 -0.946 -0.687", "O 1.452 1.997 -1.809", "O 0.764 -1.429 -3.519", "O 1.080 1.193 -4.472", "H -1.372 -1.915 4.226", "H -3.406 -1.068 3.263", "H -2.019 0.371 4.605", "H -1.267 2.330 -0.495", "H -1.999 2.929 1.719", "H -3.339 1.457 0.364", "H 1.287 1.339 3.587", "H 2.042 1.482 1.312", "H 2.263 -0.590 2.542", "H 0.340 -2.719 0.007", "H -1.908 -2.803 0.652", "H -1.451 -1.517 -1.258", "H 2.025 -1.781 -0.237", "H 1.237 1.058 -1.489", "H 0.744 2.551 -1.449", "H 0.832 -1.084 -2.559", "H 1.557 -1.967 -3.654", "H 1.209 1.597 -3.584", "H 0.971 0.238 -4.258"], "intermediate 1": ["Si -2.057 -2.770 1.867", "Ge 0.101 -2.246 0.924", "Si 0.549 -4.426 -0.007", "Si 1.381 -2.535 2.949", "Si 0.597 0.142 -0.666", "O 0.804 1.537 -1.726", "O 1.852 2.406 -1.218", "O 0.451 4.233 0.148", "O -1.470 4.986 -1.630", "O -0.957 2.889 -3.291", "H -2.145 -4.025 2.679", "H -3.109 -2.914 0.812", "H -2.553 -1.685 2.769", "H -0.304 -4.714 -1.203", "H 1.959 -4.545 -0.496", "H 0.352 -5.596 0.905", "H 1.141 -1.428 3.926", "H 2.854 -2.513 2.688", "H 1.140 -3.796 3.719", "H 0.235 0.814 0.600", "H -0.473 -0.424 -1.516", "H 1.952 -0.444 -0.724", "H 1.333 3.088 -0.701", "H -0.273 4.548 -0.453", "H -0.003 3.819 0.898", "H -1.308 4.282 -2.310", "H -1.254 5.821 -2.072", "H -0.295 2.383 -2.756", "H -0.499 3.113 -4.115"], "held point 1": ["Si -0.978 -1.575 1.897", "Ge 1.159 -2.594 1.386", "Si 0.118 -4.346 0.080", "Si 1.153 -3.910 3.416", "Si 1.366 0.627 -0.815", "O 1.117 1.920 -1.889", "O 1.882 3.062 -1.415", "O 0.025 4.441 -0.158", "O -2.154 4.373 -1.777", "O -0.955 2.698 -3.568", "H -2.070 -2.463 2.418", "H -1.584 -0.897 0.706", "H -0.862 -0.490 2.924", "H -0.348 -3.851 -1.256", "H 1.065 -5.461 -0.245", "H -1.081 -5.035 0.662", "H -0.104 -4.655 3.756", "H 1.440 -3.084 4.633", "H 2.222 -4.961 3.417", "H 0.874 1.015 0.523", "H 0.557 -0.440 -1.437", "H 2.808 0.304 -0.779", "H 1.173 3.603 -0.937", "H -0.803 4.446 -0.708", "H -0.218 3.989 0.665", "H -1.796 3.783 -2.488", "H -2.324 5.223 -2.212", "H -0.216 2.373 -3.007", "H -1.466 1.905 -3.793"], "intermediate 2": ["Si 1.793 0.408 -1.574", "Ge -0.221 -0.820 -1.043", "Si -0.485 -1.637 -3.305", "Si 1.001 -2.782 -0.324", "Si -1.494 3.094 -0.209", "O -0.974 2.466 1.274", "O -2.149 2.142 2.066", "O -2.025 -0.468 1.851", "O 1.336 1.285 2.273", "O 0.268 -1.033 3.271", "H 2.855 -0.317 -2.342", "H 1.524 1.647 -2.369", "H 2.504 0.904 -0.348", "H 0.729 -2.190 -3.989", "H -1.501 -2.734 -3.394", "H -0.990 -0.576 -4.234", "H 0.115 -3.985 -0.206", "H 2.155 -3.244 -1.162", "H 1.582 -2.615 1.048", "H -0.220 3.340 -0.917", "H -2.349 2.117 -0.913", "H -2.239 4.351 0.032", "H -2.139 1.128 2.019", "H -1.253 -0.736 2.411", "H -1.677 -0.566 0.933", "H 0.534 1.718 1.908", "H 1.883 1.100 1.492", "H 0.729 -0.226 2.927", "H 0.708 -1.773 2.825"], "saddle 2": ["Si -0.313 1.769 2.322", "Ge 0.686 1.200 0.206", "Si 1.203 3.455 -0.480", "Si 2.846 0.645 1.125", "Si -3.824 -1.065 -0.760", "O -2.322 -1.814 -0.819", "O -1.323 -0.720 -0.255", "O -0.674 -2.708 -2.960", "O 0.514 -2.519 0.895", "O 1.704 -2.024 -1.590", "H -1.680 2.356 2.155", "H -0.510 0.554 3.173", "H 0.422 2.741 3.194", "H 2.082 3.486 -1.690", "H -0.026 4.213 -0.867", "H 1.895 4.318 0.529", "H 3.877 0.397 0.070", "H 3.462 1.651 2.047", "H 2.783 -0.623 1.919", "H -4.149 -0.666 0.629", "H -4.758 -2.111 -1.241", "H -3.853 0.120 -1.648", "H -0.811 -0.457 -1.052", "H -1.332 -2.452 -2.284", "H 0.187 -2.494 -2.537", "H -0.152 -1.844 0.638", "H 1.060 -2.081 1.566", "H 1.383 -2.272 -0.692", "H 1.624 -1.055 -1.594"], "the products' complex": ["Si 3.422 0.208 1.432", "Ge 1.304 -0.626 0.684", "Si 1.472 -2.844 -0.246", "Si -0.376 -0.426 2.390", "Si -2.399 -1.302 -1.238", "O 0.861 0.519 -0.686", "O -1.614 0.098 -1.368", "O -1.612 1.562 -3.567", "O 0.547 3.027 0.287", "O -2.211 2.236 0.156", "H 3.281 1.596 1.944", "H 4.398 0.205 0.312", "H 3.938 -0.660 2.523", "H 2.885 -3.308 -0.201", "H 0.640 -3.811 0.515", "H 1.026 -2.815 -1.662", "H -1.716 -0.812 1.883", "H -0.016 -1.326 3.518", "H -0.432 0.971 2.893", "H -2.799 -1.865 -2.567", "H -3.659 -1.189 -0.438", "H -1.584 -2.363 -0.569", "H 0.887 2.993 1.194", "H -1.631 0.999 -2.737", "H -1.891 2.441 -3.272", "H 0.727 2.120 -0.080", "H -1.317 2.616 0.279", "H -0.089 0.335 -0.985", "H -2.039 1.422 -0.391"]}, "notes_on_the_results": {"doubts": ["For saddle 1: the surface is so flat that the vibrations don't confirm it as a saddle."]}, "run_times": ["search by a learned potential (OrbMol-v2) plus a model of solvation, 3 runs (29 atoms): 463 to 729 s each on 32 vCPUs (AMD EPYC).", "convergence of saddles, with the descents to their ends, by B3LYP-D4 in C-PCM water, in PySCF, 5 runs (29 atoms): 527 to 5,468 s each on 16 vCPUs (AMD EPYC, Intel Xeon).", "relaxation of the lowest candidates by B3LYP-D4 in C-PCM water, in PySCF, 5 runs (29 atoms): 58 to 723 s each on 16 vCPUs (AMD EPYC, Intel Xeon).", "vibrations by B3LYP-D4 in C-PCM water, in PySCF, 8 runs (29 atoms): 617 to 904 s each on 32 vCPUs (AMD EPYC, Intel Xeon).", "def2-TZVPD single points in PySCF, in four functionals in SMD water, and in ωB97M-V also in C-PCM and a vacuum, 15 runs (3 to 29 atoms): 18 to 1,402 s each on 4 vCPUs (AMD EPYC, Intel Xeon).", "search by a learned potential (OrbMol-v2) plus a model of solvation, 4 runs (12 to 18 atoms): 31 to 329 s each on 16 vCPUs (AMD EPYC).", "relaxation of the lowest candidates by B3LYP-D4 in C-PCM water, in PySCF, 2 runs (17 to 18 atoms): 111 to 152 s each on 8 vCPUs (AMD EPYC).", "vibrations by B3LYP-D4 in C-PCM water, in PySCF, 2 runs (17 to 18 atoms): 286 to 336 s each on 16 vCPUs (AMD EPYC).", "relaxation of the lowest candidates by B3LYP-D4 in C-PCM water, in PySCF, 4 runs (3 to 12 atoms): 17 to 139 s each on 4 vCPUs (AMD EPYC).", "vibrations by B3LYP-D4 in C-PCM water, in PySCF, 4 runs (3 to 12 atoms): 7 to 170 s each on 4 vCPUs (AMD EPYC).", "search by a learned potential (OrbMol-v2) plus a model of solvation, with no result as it stopped with an error: 42 s on 16 vCPUs (Intel Xeon).", "search by a learned potential (OrbMol-v2) plus a model of solvation, 2 runs (3 to 4 atoms): 10 to 60 s each on 4 vCPUs (AMD EPYC)."]}